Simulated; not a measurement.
{"formula": "CuScSnTe2Se", "space_group": "Cmcm", "property": "relaxed structure and formation energy", "method": {"name": "r²SCAN", "program": "our DFT code", "known_error": "On compounds other than oxides and halides in our tests, it missed measured formation enthalpies by 0.06 eV per atom and volumes by 1.6% on average. Its competing phases and elements may have used any of our builds. Put on one zero, their energies agreed within 0.13 meV per atom in nine of ten, but about one magnetic run in fifty ended in another state."}, "notes": ["A learned potential took the relaxation's first steps, and DFT finished it. No distortion of lower symmetry was looked for, except any that an order of spins or orbitals brings, so the crystal may be unstable against one.", "The values with spin–orbit coupling rest on a further run, with no atom moved. All the others leave it out. In our tests on six compounds, our DFT code and VASP differed by 0.01 eV per atom on average in the coupling's effect on the formation energy.", "The hull is built from a list of measured and predicted phases of these elements, in the same method. Most of those were relaxed by a learned potential and then loosely by DFT, which in a few left the potential's cell as it was.", "In our tests the cohesive energies of 22 transition metals missed by 0.4 eV per atom on average, and a compound carries its elements' errors in proportion.", "Our list of phases has no other structure of this formula, so none was compared.", "r²SCAN puts Cu's and Ag's filled d levels too high, so such a compound's gap is typically 0.6 to 1.1 eV too narrow, and can close.", "With spin–orbit coupling a gap in r²SCAN is usually too narrow, so it needn't be nearer the real one than the gap without."], "structure": {"cell": {"a": 4.125, "b": 14.147, "c": 10.214}, "sites": [["Cu", "4c", 0, 0.4777, 0.25], ["Sc", "4a", 0, 0, 0], ["Sn", "4c", 0, 0.7357, 0.25], ["Te", "8f", 0, 0.3573, 0.0584], ["Se", "4c", 0, 0.0728, 0.25]], "relaxed_in": "r²SCAN", "before_relaxation": {"source": "a calculated one from the Open Quantum Materials Database", "space_group": "Cmcm", "cell": {"a": 4.102, "b": 14.305, "c": 10.172}, "sites": [["Cu", "4c", 0, 0.4768, 0.25], ["Sc", "4a", 0, 0, 0], ["Sn", "4c", 0, 0.7429, 0.25], ["Te", "8f", 0, 0.3558, 0.0559], ["Se", "4c", 0, 0.0737, 0.25]]}}, "values": {"formation_energy_eV_per_atom": -0.757, "energy_above_hull_meV_per_atom": 103, "cohesive_energy_eV_per_atom": 3.8, "band_gap_eV": 0.91, "gap_is_direct": false, "least_direct_gap_eV": 1.04, "density_g_per_cm3": 6.26, "volume_Å3_per_atom": 24.84, "magnetic_order": "none", "formation_energy_with_spin_orbit_eV_per_atom": -0.747, "band_gap_with_spin_orbit_eV": 0.73, "least_direct_gap_with_spin_orbit_eV": 0.91, "dimensions_of_bonding": 3, "is_polar": false, "nearest_neighbours_Å": {"Cu–Se": 2.46, "Cu–Te": 2.59, "Sc–Se": 2.75, "Sn–Se": 3.09}, "neighbours": {"Cu": "2 Se at 2.46 Å, 2 Te at 2.59 Å and 4 Sc at 3.30 Å [CuSe₂Te₂ tetrahedron, angles 98 to 114°]", "Sc": "2 Se at 2.75 Å, 4 Te at 2.95 Å and 4 Cu at 3.30 Å [ScSe₂Te₄ octahedron, angles 86 to 94°]", "Sn": "2 Se at 3.09 Å and 6 Te (4 at 3.32 and 2 at 3.41 Å)", "Te": "1 Cu at 2.59 Å, 2 Sc at 2.95 Å and 3 Sn (2 at 3.32 and 1 at 3.41 Å)", "Se": "2 Cu at 2.46 Å (114° apart), 2 Sc at 2.75 Å and 2 Sn at 3.09 Å"}, "shortest_distances_of_other_pairs_Å": {"Cu–Sn": 3.65}, "lowest_mixture_of_other_formulas": [{"formula": "Sc2Se3", "space_group": "Fddd", "share_of_atoms": 0.278, "formation_energy_eV_per_atom": -1.97, "structure_is_from": "the Materials Project"}, {"formula": "SnTe", "space_group": "R3m", "share_of_atoms": 0.267, "formation_energy_eV_per_atom": -0.265, "structure_is_by_analogy": true}, {"formula": "Cu5Sn2Te7", "space_group": "C2", "share_of_atoms": 0.233, "formation_energy_eV_per_atom": -0.181, "structure_is_from": "the Materials Project"}, {"formula": "Sc2Te3", "space_group": "Fddd", "share_of_atoms": 0.139, "formation_energy_eV_per_atom": -1.443, "structure_is_from": "the Materials Project"}, {"formula": "Cu", "share_of_atoms": 0.083}], "energy_above_that_mixture_meV_per_atom": 103}, "notes_on_the_results": {"notes": ["Through its 2 Te and 2 Se, Cu shares edges with 4 Sc and 3 Sn, and corners with 2 Cu (Cu–Se–Cu 114°) and 4 Sn. Through its 4 Te and 2 Se, Sc shares edges with 4 Cu, 2 Sc and 6 Sn, and corners with 2 Sc (Sc–Se–Sc 136°) and 4 Sn. Through its 6 Te and 2 Se, Sn shares faces with 2 Sn, edges with 3 Cu, 6 Sc and 4 Sn, and corners with 4 Cu and 4 Sc.", "The formation energy is relative to fcc Cu, hcp Sc (ferromagnetic in r²SCAN, unlike the real metal; the moments lower that metal by about 40 meV per Sc atom), grey Sn, trigonal Te and trigonal Se.", "No moments survive from a start with parallel spins.", "The band gap is indirect, from the zone-boundary point k = (0, 1, 0) to the zone-boundary point k = (0.5, 0.5, 0). The least direct gap lies at the zone-boundary point k = (0, 1, 0). Here k is in the reciprocal axes of the conventional cell."]}, "run_times": {"relaxation_and_ground_state": ["The learned potential PET-MAD, first guess at the structure, which DFT may not use (12 atoms): 12 s on 4 vCPUs (AMD EPYC).", "Our DFT code, r²SCAN single point, 2 runs (12 atoms): 12 s (40 k-points) and 21 s (48 k-points, spin-polarised) on 4 vCPUs (AMD EPYC).", "Our DFT code, r²SCAN relaxation, 2 runs (12 atoms): 11 s (144 k-points, 2 steps) and 18 s (81 k-points, 8 steps) on 16 vCPUs (AMD EPYC).", "Our DFT code, r²SCAN single point with band energies (12 atoms, 96 k-points, bands at 99 k-points): 11 s on 16 vCPUs (AMD EPYC).", "Our DFT code, r²SCAN single point with band energies (12 atoms, 96 k-points, bands at 19 k-points): 26 s on 4 vCPUs (AMD EPYC).", "Our DFT code, r²SCAN+SOC single point with band energies, 2 runs (12 atoms, 40 k-points): 17 s (bands at 11 k-points) and 18 s (with a search for the band edges over many further k-points) on 16 vCPUs (AMD EPYC).", "Together these used 25 vCPU-minutes."]}}